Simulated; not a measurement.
{"formula": "MgCuAs", "space_group": "P4/nmm", "property": "quasiparticle band gap", "method": {"name": "G₀W₀ from HSE06 with the DFT code's correction for the incomplete basis, without phonons or spin–orbit coupling, but for the values that name the coupling", "program": "The DFT code, with the basis correction from", "known_error": "In our tests on 40 compounds of Cu, G₀W₀ from HSE06 with the basis correction and the self-energy's diagonal alone missed 27 measured band gaps by 0.2 eV on average (by 5% in the median) and by 0.9 at worst, and was too wide in 20 and too narrow in 7. It lay from 0.15 eV above to 0.96 eV above the 13 measured optical gaps, which excitons can lower, and differed from them by 14% in the median. Spin–orbit coupling was included in 1 of those tests. So narrow a gap in HSE06 may give a larger error."}, "notes": ["For the gap with spin–orbit coupling, each band edge is moved as the coupling moves it in r²SCAN.", "The remaining notes are on the crystal's structure and ground state.", "A real form can lie above another if it is made at high pressure or temperature. DFT can also misrank two forms, as r²SCAN puts rutile above anatase, and hcp Co above bcc."], "caution": "Some of these results are doubtful; see the notes after them.", "structure": {"origin_choice": 2, "cell": {"a": 3.961, "c": 6.266}, "sites": [["Mg", "2c", 0.25, 0.25, 0.3209], ["Cu", "2a", 0.75, 0.25, 0], ["As", "2c", 0.25, 0.25, 0.7466]], "relaxed_in": "r²SCAN", "starting_structure": "a calculated one from the Materials Project"}, "values": {"band_gap_eV": 0.43, "gap_type": "indirect", "valence_top_at": "Γ", "conduction_bottom_at": "M", "least_direct_gap_eV": 0.52, "least_direct_gap_at": "Γ", "numerical_error_eV": 0.26, "quasiparticle_weight_at_valence_top": 0.74, "quasiparticle_weight_at_conduction_bottom": 0.75, "gap_between_the_same_states_in_HSE06_eV": 0.23, "gap_between_the_same_states_with_bare_exchange_eV": 4.4, "band_gap_with_spin_orbit_eV": 0.37, "least_direct_gap_with_spin_orbit_eV": 0.46}, "ground_state": {"method": "r²SCAN", "program": "dft", "energy_above_hull_meV_per_atom": 22, "band_gap_eV": 0.12, "magnetic_order": "none"}, "notes_on_the_results": {"notes": ["In r²SCAN the conduction-band bottom lies elsewhere, at Γ. G₀W₀ puts the band there 0.10 eV above its own bottom.", "On 128 k-points, with the screening and the empty bands cut off at 100 eV, G₀W₀'s gap is an unconverged 0.24 eV between the final edge states. Extrapolating the mesh, from 64 and 128 points, changes that by +0.06 eV. The DFT code's own correction for the incomplete basis, taken from two further runs on that finer mesh, one without it and one with it and with the program's own choice of bands and screening cutoff, changes it by +0.13 eV. The numerical error is about ±0.26 eV, mostly from the basis. The basis's share of that error isn't measured for this crystal, but is taken as 40% of the correction, and at least 0.25 eV.", "A gap as narrow as HSE06's screens too strongly, and one step of GW from it is unreliable.", "The compact d levels of Cu converge very slowly with the basis in GW, so where they form a band edge, the gap rests on the DFT code's correction for that basis, and may be off by a few tenths of an eV.", "With the coupling, r²SCAN's least direct gap is 0.06 eV. Its bands are taken not to be inverted, since the states on the gap's two sides don't exchange their weights on the elements.", "As is usual, this G₀W₀ takes only the self-energy's diagonal, and linearises the quasiparticle equation. The weights Z are from the runs without the basis correction.", "The DFT code gives the quasiparticle levels and their correction for the basis, and our own scripts extrapolate them in k-points and interpolate them onto a denser mesh of k-points.", "The remaining notes are on the crystal's structure and ground state.", "Another structure of this formula, in space group Pnma, lies 7 meV per atom below the crystal."]}, "run_times": {"this_property": ["G₀W₀@HSE06 quasiparticle energies with their ground state (6 atoms, 64 k-points, 267 bands, 100 eV screening cutoff): 42 s on 4 vCPUs (AMD EPYC).", "G₀W₀@HSE06 quasiparticle energies with their ground state (6 atoms, 128 k-points, 267 bands, 100 eV screening cutoff): 23 s on 16 vCPUs (AMD EPYC).", "r²SCAN single point with band energies, 2 runs (6 atoms): 7 s (216 k-points, bands at 21 k-points) and 7 s (150 k-points, bands at 7 k-points) on 4 vCPUs (AMD EPYC).", "G₀W₀@HSE06 quasiparticle energies without the basis correction, with their ground state (6 atoms, 128 k-points, 267 bands, 100 eV screening cutoff): 1.7 min on 4 vCPUs (Intel Xeon).", "G₀W₀@HSE06 quasiparticle energies with the basis correction, with their ground state (6 atoms, 128 k-points, 196 bands, 100 eV screening cutoff): 92 s on 4 vCPUs (Intel Xeon).", "r²SCAN+SOC single point with band energies (6 atoms, 150 k-points, with a search for the band edges over many further k-points): 7 s on 16 vCPUs (AMD EPYC).", "r²SCAN+SOC single point with band energies (6 atoms, 150 k-points, bands at 7 k-points): 13 s on 4 vCPUs (AMD EPYC).", "Together these used 25 vCPU-minutes."]}}